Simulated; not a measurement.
{"material": "amorphous SiO₂/largely crystalline HfO₂ with an oxide layer of 50% B and 50% Ra", "family": "dipole layers between amorphous silica and largely crystalline hafnia", "design": {"dopant": "Ra", "codopant": "B", "share": 50}, "added_cations_1e14_per_cm2": {"B": 3.63, "Ra": 3.63}, "method": "Learned potentials made this structure. NEP89 quenched the two films, and PET-MAD relaxed them, and then, with every mass set to 25 u, melted the middle of the stack at 5000 K, held it at 3200 K for 4.5 ps, cooled it to 1400 K in 9 ps and then to 100 K, and relaxed it. r²SCAN at 500 eV (PAW, Γ point, dipole correction) then relaxed it for up to 12 steps, towards 0.12 eV/Å. Atoms tagged 0 stayed where the potentials put them, and those tagged 2 moved as one body. The undoped stacks' and crystalline oxides' values were calculated beforehand in the DFT code, with the same PAW files. A threshold shift is the vacuum step of a blank, which is the same stack with a layer of HfO₂, less this stack's.", "check_against_measurements": "This method missed its check: for six elements, differences between mean shifts were 0.32 V off, where 0.25 was allowed and predicting no change gives 0.44. That supports a large change's direction, and not its size. The other quantities are unchecked. No measured shift was compared for B. No measured shift was compared for Ra.", "limits": "There is no silicon channel, gate metal or fixed charge, and the layer was put at the interface by hand. The potentials have no explicit long-range electrostatics. PET-MAD's energies favour large dipoles more than r²SCAN's do, so it probably exaggerates differences between layers. The slab's free faces can set its gap. The melt's height is fixed by an assumed volume for each oxide, which the added thickness mostly repeats.", "note": "This is one small glass. Its step scatters from glass to glass by 0.6 to 1.2 V, depending on the layer, so only the mean of many is a prediction. A state's shares are as the DFT code divides it among the atoms, and another division would give other shares.", "zero_of_the_shifts": "The blank only adds HfO₂ to HfO₂, which should shift nothing, yet its vacuum step lies 0.26 ± 0.05 V from that of the stack with no layer, for an unknown cause. So the zero of these shifts is unsure by about that much, and those from the blank were mostly more negative than the measured ones.", "threshold_shift_of_all_cells_V": {"mean": -0.933, "standard_error": 0.08, "cells": 128, "mean_from_the_stack_with_no_layer": -0.669}, "r2SCAN": {"vacuum_step_hafnia_less_silica_eV": -2.595, "slab_gap_eV": 2.721, "highest_filled_state_shares": {"O": 0.93, "Si": 0.01, "Hf": 0.0, "Ra": 0.02, "B": 0.03}, "lowest_empty_state_shares": {"O": 0.39, "Si": 0.0, "Hf": 0.61, "Ra": 0.0, "B": 0.0}, "threshold_shift_V": 0.771, "largest_force_left_eV_per_angstrom": 0.069, "dopants": {"B": {"effective_coordination_number": 2.93, "oxygen_bond_angstrom": 1.37, "share_of_its_oxygens_on_Si": 0.33, "share_of_its_oxygens_on_Hf": 0.5}, "Ra": {"effective_coordination_number": 5.1, "oxygen_bond_angstrom": 2.769, "share_of_its_oxygens_on_Si": 0.39, "share_of_its_oxygens_on_Hf": 0.61}}, "Si_O_Si_bridges": 44, "oxygens_on_one_Si": 8, "O_O_bonds": 0}, "structure_from_the_learned_potentials": {"cell_angstrom": [10.5, 10.5, 29.0], "elements": "O Si O O O O O O Si Si O O O Si O O O Si O O Si O O O Si Si O Si Si Si Si O O O O O O Si Si O Si O Si O O O O O Si Si O O O Si O O O Si O O Si O Si O O Si Si O O O O O Hf O O O Hf O O O O O O O O O Hf O Hf O O O O O O O Hf O O O O O Hf O Hf O O O Hf O Hf Hf Hf O O O Hf O Hf Hf O O O Hf Hf O Hf O Hf O O Hf O O O Hf O Hf Hf Hf O Hf O O Ra O O O B O O Ra B O B Ra Ra O O O O B", "tags": "110000110001111101010001101100011000100010010101110001001001010101101000212111222211222212122122111221111212222212121111211221222122111112122111111111111111111111", "positions_angstrom": [[7.779, 4.825, 12.069], [0.787, 1.189, 9.152], [7.84, 9.416, 5.515], [8.157, 5.403, 7.304], [1.144, 0.239, 5.762], [3.814, 4.537, 5.502], [6.74, 4.3, 14.564], [6.645, 0.924, 9.605], [5.002, 1.686, 6.037], [2.759, 5.348, 6.465], [5.724, 2.92, 5.291], [3.664, 0.31, 11.863], [4.244, 10.328, 9.316], [3.163, 10.118, 10.475], [5.257, 4.62, 12.366], [2.592, 6.348, 12.506], [7.448, 3.324, 8.813], [8.475, 5.804, 10.994], [1.737, 1.59, 7.884], [9.628, 6.578, 11.822], [8.158, 5.497, 5.677], [0.932, 2.723, 5.564], [3.029, 6.828, 5.883], [9.12, 5.012, 9.734], [6.64, 5.118, 13.199], [9.995, 9.21, 8.567], [9.953, 8.497, 10.007], [2.521, 7.99, 12.24], [6.322, 9.556, 6.081], [4.019, 7.942, 6.499], [8.679, 4.283, 8.355], [5.221, 5.614, 9.872], [7.475, 6.941, 10.431], [1.177, 5.092, 6.364], [6.14, 9.698, 7.699], [0.122, 8.522, 5.519], [0.401, 1.912, 12.351], [4.744, 5.787, 8.361], [5.435, 4.437, 5.746], [9.903, 0.354, 8.617], [4.756, 4.38, 10.83], [5.652, 0.36, 5.421], [0.051, 3.935, 6.142], [3.543, 0.774, 14.416], [9.838, 3.474, 7.536], [5.204, 3.022, 10.085], [8.956, 8.503, 7.555], [1.245, 6.467, 10.408], [0.167, 7.533, 11.069], [6.183, 2.337, 8.967], [4.578, 7.365, 7.936], [5.369, 8.294, 5.667], [9.338, 4.465, 5.188], [1.899, 5.288, 11.338], [8.583, 6.984, 5.277], [2.973, 9.179, 6.408], [0.944, 8.392, 12.227], [1.333, 9.26, 6.365], [5.412, 1.902, 7.582], [1.711, 0.18, 10.059], [9.041, 8.372, 5.933], [0.826, 4.177, 11.777], [1.845, 1.586, 6.264], [7.711, 8.659, 12.084], [5.596, 4.886, 7.308], [4.106, 10.25, 13.336], [5.847, 10.062, 9.225], [3.397, 1.702, 5.854], [8.685, 10.027, 14.596], [3.217, 5.222, 8.048], [0.969, 8.95, 7.922], [6.674, 5.241, 5.047], [6.485, 7.646, 23.526], [0.246, 9.23, 15.597], [10.441, 5.908, 23.9], [6.366, 3.606, 17.835], [1.344, 8.714, 17.227], [1.904, 8.04, 19.235], [2.383, 9.404, 23.947], [5.188, 9.395, 23.896], [2.701, 4.149, 22.123], [10.482, 4.16, 21.937], [6.058, 8.599, 15.903], [9.431, 4.029, 18.193], [2.384, 5.898, 23.941], [7.957, 0.65, 22.136], [6.483, 0.647, 23.523], [7.629, 9.4, 23.953], [0.084, 4.081, 19.841], [10.488, 0.651, 21.94], [10.093, 7.752, 17.921], [10.433, 2.411, 23.891], [2.707, 0.649, 22.132], [1.186, 2.244, 19.69], [5.238, 7.641, 21.938], [7.96, 7.654, 22.142], [5.078, 9.256, 17.444], [3.759, 4.453, 18.152], [3.205, 9.599, 17.0], [5.231, 4.146, 21.93], [2.377, 2.403, 23.942], [1.084, 10.497, 18.428], [5.742, 0.513, 19.905], [9.545, 9.312, 20.296], [5.31, 4.005, 19.603], [10.49, 7.665, 21.947], [2.283, 6.94, 16.823], [7.954, 4.155, 22.13], [3.822, 5.898, 22.413], [7.624, 2.4, 23.942], [9.072, 5.904, 22.426], [1.234, 4.152, 23.52], [2.922, 6.375, 18.63], [5.237, 0.642, 21.935], [3.908, 10.143, 19.881], [5.186, 5.891, 23.892], [5.829, 7.242, 19.989], [8.73, 0.942, 18.266], [0.024, 7.486, 19.814], [7.179, 8.686, 13.979], [5.182, 2.399, 23.889], [4.784, 7.376, 18.27], [6.467, 6.706, 13.615], [1.239, 7.654, 23.53], [1.234, 0.653, 23.525], [4.174, 5.915, 20.299], [3.823, 9.399, 22.419], [7.629, 5.897, 23.951], [9.067, 2.404, 22.417], [6.707, 5.577, 19.627], [10.439, 9.412, 23.911], [3.818, 2.4, 22.412], [4.032, 2.338, 20.169], [1.326, 5.557, 19.479], [6.423, 9.12, 19.449], [10.126, 0.638, 19.661], [6.6, 2.392, 20.074], [6.479, 4.148, 23.518], [2.754, 1.156, 18.976], [9.076, 9.404, 22.431], [2.708, 7.652, 22.135], [7.985, 2.708, 18.614], [9.218, 2.463, 20.324], [9.415, 5.863, 20.331], [5.641, 2.067, 15.422], [3.128, 8.514, 10.839], [8.854, 7.775, 15.022], [0.482, 2.512, 10.041], [7.179, 8.185, 10.939], [5.537, 0.684, 17.915], [3.324, 8.726, 13.457], [8.067, 6.114, 16.859], [3.463, 3.568, 17.073], [3.148, 4.422, 10.835], [0.569, 2.811, 11.416], [4.034, 6.313, 14.896], [0.984, 1.205, 14.576], [6.258, 8.907, 10.237], [5.684, 10.018, 13.535], [3.078, 2.283, 17.397], [3.635, 3.92, 15.806], [9.463, 9.009, 15.097]]}, "structure_after_r2SCAN": {"cell_angstrom": [10.5, 10.5, 29.0], "elements": "O Si O O O O O O Si Si O O O Si O O O Si O O Si O O O Si Si O Si Si Si Si O O O O O O Si Si O Si O Si O O O O O Si Si O O O Si O O O Si O O Si O Si O O Si Si O O O O O Hf O O O Hf O O O O O O O O O Hf O Hf O O O O O O O Hf O O O O O Hf O Hf O O O Hf O Hf Hf Hf O O O Hf O Hf Hf O O O Hf Hf O Hf O Hf O O Hf O O O Hf O Hf Hf Hf O Hf O O Ra O O O B O O Ra B O B Ra Ra O O O O B", "tags": "110000110001111101010001101100011000100010010101110001001001010101101000212111222211222212122122111221111212222212121111211221222122111112122111111111111111111111", "positions_angstrom": [[7.62, 4.731, 12.017], [0.792, 1.156, 9.152], [7.84, 9.416, 5.515], [8.157, 5.403, 7.304], [1.144, 0.239, 5.762], [3.814, 4.537, 5.502], [6.553, 4.036, 14.46], [6.666, 0.895, 9.593], [5.002, 1.686, 6.037], [2.759, 5.348, 6.465], [5.724, 2.92, 5.291], [3.564, 0.081, 11.9], [4.24, 10.311, 9.342], [3.127, 10.0, 10.449], [5.052, 4.379, 12.297], [2.519, 6.148, 12.304], [7.448, 3.324, 8.813], [8.361, 5.73, 10.987], [1.737, 1.59, 7.884], [9.504, 6.527, 11.81], [8.158, 5.497, 5.677], [0.932, 2.723, 5.564], [3.029, 6.828, 5.883], [9.093, 4.982, 9.747], [6.424, 4.894, 13.113], [9.995, 9.21, 8.567], [9.89, 8.468, 9.992], [2.478, 7.782, 12.088], [6.322, 9.556, 6.081], [4.019, 7.942, 6.499], [8.679, 4.283, 8.355], [5.121, 5.55, 9.895], [7.378, 6.856, 10.372], [1.177, 5.092, 6.364], [6.14, 9.698, 7.699], [0.122, 8.522, 5.519], [0.295, 1.863, 12.434], [4.744, 5.787, 8.361], [5.435, 4.437, 5.746], [9.903, 0.354, 8.617], [4.598, 4.254, 10.738], [5.652, 0.36, 5.421], [0.051, 3.935, 6.142], [3.198, 0.333, 14.484], [9.838, 3.474, 7.536], [5.155, 2.942, 10.015], [8.956, 8.503, 7.555], [1.077, 6.336, 10.279], [0.062, 7.424, 11.006], [6.202, 2.306, 8.949], [4.578, 7.365, 7.936], [5.369, 8.294, 5.667], [9.338, 4.465, 5.188], [1.766, 5.142, 11.171], [8.583, 6.984, 5.277], [2.973, 9.179, 6.408], [0.918, 8.224, 12.142], [1.333, 9.26, 6.365], [5.412, 1.902, 7.582], [1.699, 0.109, 10.027], [9.041, 8.372, 5.933], [0.713, 4.101, 11.762], [1.845, 1.586, 6.264], [7.428, 8.411, 12.188], [5.596, 4.886, 7.308], [3.887, 9.949, 13.373], [5.84, 10.046, 9.225], [3.397, 1.702, 5.854], [8.262, 9.695, 14.778], [3.217, 5.222, 8.048], [0.969, 8.95, 7.922], [6.674, 5.241, 5.047], [6.021, 6.887, 23.408], [-0.137, 8.784, 15.587], [9.978, 5.148, 23.781], [5.936, 2.9, 17.73], [0.854, 8.036, 17.154], [1.443, 7.269, 19.168], [1.92, 8.645, 23.829], [4.724, 8.636, 23.778], [2.238, 3.389, 22.005], [10.019, 3.4, 21.818], [5.498, 8.057, 15.807], [9.023, 3.222, 18.053], [1.92, 5.139, 23.822], [7.494, -0.11, 22.017], [6.02, -0.112, 23.405], [7.166, 8.641, 23.834], [-0.326, 3.28, 19.694], [10.025, -0.108, 21.821], [9.644, 7.059, 17.82], [9.97, 1.652, 23.772], [2.244, -0.11, 22.013], [0.722, 1.459, 19.545], [4.775, 6.882, 21.82], [7.497, 6.894, 22.024], [4.568, 8.621, 17.389], [3.3, 3.718, 18.058], [2.658, 9.132, 17.159], [4.767, 3.386, 21.812], [1.914, 1.644, 23.823], [0.559, 9.724, 18.4], [5.239, -0.162, 19.805], [9.057, 8.549, 20.21], [4.832, 3.278, 19.457], [10.027, 6.906, 21.829], [1.859, 6.332, 16.681], [7.491, 3.396, 22.012], [3.358, 5.139, 22.295], [7.161, 1.641, 23.823], [8.609, 5.144, 22.308], [0.77, 3.393, 23.401], [2.448, 5.649, 18.458], [4.773, -0.117, 21.817], [3.44, 9.35, 19.87], [4.723, 5.132, 23.773], [5.298, 6.54, 19.826], [8.19, 0.18, 18.224], [-0.435, 6.705, 19.692], [6.797, 8.357, 14.05], [4.719, 1.64, 23.77], [4.275, 6.689, 18.108], [6.128, 6.429, 13.565], [0.776, 6.894, 23.411], [0.771, -0.107, 23.406], [3.677, 5.199, 20.176], [3.36, 8.64, 22.3], [7.166, 5.137, 23.832], [8.604, 1.645, 22.298], [6.202, 4.898, 19.494], [9.976, 8.652, 23.792], [3.354, 1.64, 22.294], [3.58, 1.542, 20.022], [0.835, 4.793, 19.255], [5.899, 8.436, 19.266], [9.639, -0.117, 19.585], [6.138, 1.702, 19.995], [6.016, 3.389, 23.4], [2.32, 0.317, 18.717], [8.613, 8.645, 22.312], [2.245, 6.892, 22.016], [7.532, 1.982, 18.535], [8.749, 1.734, 20.23], [8.965, 5.084, 20.218], [5.394, 1.687, 15.218], [3.069, 8.37, 10.704], [8.415, 7.413, 15.093], [0.446, 2.425, 10.082], [7.039, 8.062, 10.949], [4.874, 0.077, 17.868], [3.288, 8.378, 13.359], [7.698, 5.426, 16.648], [2.953, 2.886, 16.938], [2.99, 4.25, 10.633], [0.474, 2.718, 11.464], [3.696, 5.759, 14.758], [0.688, 0.893, 14.675], [6.232, 8.873, 10.213], [5.473, 9.868, 13.649], [2.42, 1.652, 17.245], [3.187, 3.31, 15.704], [9.042, 8.638, 15.181]]}, "run_times": ["melt and quench of 2 cells with the learned potential PET-MAD, 64 runs (162 atoms): 3,363 to 5,382 s each on 4 vCPUs (AMD EPYC).", "r²SCAN relaxation, 128 runs (162 atoms): 277 to 1,927 s each on 16 vCPUs (AMD EPYC, Intel Xeon).", "HSE06 single point, 4 runs (162 atoms): 402 to 919 s each on 16 vCPUs (AMD EPYC, Intel Xeon)."]}